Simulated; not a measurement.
{"formula": "AgCu(SO4)2", "space_group": "R-3", "property": "orbital make-up of the electronic states", "method": {"name": "r²SCAN+U (U = 3 eV on Cu), with Löwdin's projections of the states", "program": "our DFT code", "known_error": "In our tests on eleven compounds of Cr to Ni, VASP's U, which acts on other orbitals than our DFT code's, gave the d states 1 to 9 points more of the valence edge, in one made the lowest empty state another band's, and moved the d states' centre up by up to 0.4 eV and the anion's p down by up to 0.6 in the five where those were compared, while another choice of orbitals often changes a share by 10 to 60% of itself."}, "notes": ["Our DFT code projects the states on free atoms' orbitals, made orthogonal by Löwdin's method, and our own script averages over energy, so counts and shares are approximate.", "A shell's centre is the mean energy of the middle 80% of its filled states, over all its element's atoms, and its marks are the means around their 10% and 90% points. Its count includes its share of the bonds, so a formally empty shell has one too.", "What a shell has below the lowest energy that is counted, as in the 2s bands of N, O and F, is left out, so its count can be short.", "Energies are from the valence-band top, and states are counted down to −12 eV. A shell may have gaps between its marks, so its centre is a mean and needn't be a level. Weight in a distant band can pull a mark far out, and the centre too.", "The U lowers the filled states of the shell that it acts on and raises the empty ones, so these figures depend on its size.", "The shares of the highest filled and the lowest empty state are means over any states that are degenerate with them. Those within 0.3 eV can differ, since a flatter band nearby can outweigh that state.", "The rest of the states lies in shells that aren't named, such as most elements' outer s, or in no orbital, as between the atoms. Most metals' empty p shells aren't projected on, so their neighbours' counts and shares take in part of that weight.", "The remaining notes are on the crystal's structure and ground state.", "In our tests on ten oxides and oxychlorides of divalent Cu, the gap in r²SCAN with a U missed measured ones by 0.4 eV on average, and was from 1.0 too narrow to 0.4 too wide.", "r²SCAN+U can choose the wrong magnetic order, or give one to a crystal that really has none.", "Where Cu is beyond divalent, the gap and the moments can be false: r²SCAN with a U gave both to LaCuO₃, whose films are paramagnetic metals (Wang et al., arXiv:2504.07369, 2025)."], "caution": "The crystal's structure or ground state is in some doubt; see the notes after the results.", "values": {"filled_shells": {"Ag 4d": {"electrons_per_atom": 9.9, "centre_eV": -0.9, "lower_mark_eV": -2.0, "upper_mark_eV": -0.2}, "Cu 3d": {"electrons_per_atom": 9.0, "centre_eV": -4.89, "lower_mark_eV": -7.2, "upper_mark_eV": -2.5}, "S 3p": {"electrons_per_atom": 1.2, "centre_eV": -6.55, "lower_mark_eV": -8.0, "upper_mark_eV": -3.6}, "O 2p": {"electrons_per_atom": 4.9, "centre_eV": -3.44, "lower_mark_eV": -7.7, "upper_mark_eV": -0.8}}, "shares_within_0.3_eV_of_the_valence_band_top_percent": {"Ag 4d": 49, "O 2p": 47, "Cu 3d": 2, "S 3p": 1, "the rest": 1}, "shares_within_0.3_eV_of_the_conduction_band_bottom_percent": {"O 2p": 46, "Cu 3d": 46, "Ag 4d": 3, "S 3p": 1, "the rest": 4}, "shares_of_the_highest_filled_state_percent": {"Ag 4d": 56, "O 2p": 42, "S 3p": 1, "the rest": 1}, "shares_of_the_lowest_empty_state_percent": {"Cu 3d": 53, "O 2p": 40, "S 3p": 1, "the rest": 6}, "other_spins_edge_below_the_valence_band_top_eV": 0.09, "other_spins_edge_above_the_conduction_band_bottom_eV": 3.69, "top_and_bottom_have_opposite_spins": false}, "structure": {"cell": {"a": 4.657, "c": 21.885}, "sites": [["Ag", "3a", 0, 0, 0], ["Cu", "3b", 0, 0, 0.5], ["S", "6c", 0, 0, 0.2436], ["O", "6c", 0, 0, 0.3105], ["O", "18f", 0.015, 0.3095, 0.2218]], "relaxed_in": "r²SCAN+U (U = 3 eV on Cu)", "starting_structure": "a calculated one from the Alexandria database"}, "ground_state": {"method": "r²SCAN+U", "program": "our DFT code", "energy_above_hull_meV_per_atom": 78, "magnetic_order": "ferromagnetic", "kind_of_order_is_decided_in_this_method": false}, "notes_on_the_results": {"notes": ["The remaining notes are on the crystal's structure and ground state.", "The magnetic order is undecided, since the lowest states are too close to rank with confidence.", "The gap depends on the order: in r²SCAN+U and on the same k-points, another state, with opposed spins and no net moment, has a gap that is 0.15 eV wider.", "The electrons with a U may settle in several states, and this is the lowest that a search found in this cell."]}, "run_times": {"this_property": ["Our DFT code, r²SCAN+U single point with density of states (12 atoms, 8×8×8 k-mesh, 14×14×14 k-mesh for the density of states, spin-polarised): 56 s on 16 vCPUs (AMD EPYC)."]}}